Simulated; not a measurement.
{"formula": "Ni4Al", "space_group": "I4/m", "property": "electric field gradients and quadrupole couplings", "method": {"name": "r²SCAN", "program": "our DFT code", "known_error": "In our tests on 74 crystals, none a known magnet or with a U, 83 quadrupole couplings lay typically 10% from the measured ones, but small ones can be far off, and in four salts with nearly degenerate d orbitals Fe's Mössbauer splittings were mostly 1.6 to 3 times too large."}, "notes": ["The gradients are for atoms at rest. Vzz is the tensor's principal value of largest size. A coupling is the size of eQVzz/h, for the isotope's tabulated quadrupole moment Q (Stone, IAEA, INDC(NDS)-0833, 2021).", "The gradient at Ni is less sure than the known error says. In our repeats of gradients over 0.3 × 10²¹ V/m² that passed our other checks, our DFT code's and VASP's sizes differed by over a quarter at 17 of 48 sites of Ni and 12 of 44 of Ir, against 4% of all others.", "The gradients are those of the magnetic state, whose order, uneven filling of the orbitals or slight distortion can give a site a gradient or an asymmetry that the structure's symmetry forbids. Where it makes a site's atoms differ, the largest is given. An NQR line leaves out the hyperfine field of that order, which would split it."], "caution": "Some of these results are doubtful; see the notes after them.", "structure": {"cell": {"a": 5.55, "c": 3.546}, "sites": [["Ni", "8h", 0.197, 0.3998, 0], ["Al", "2a", 0, 0, 0]], "relaxed_in": "r²SCAN", "starting_structure": "a calculated one from the Alexandria database"}, "values": {"sites": {"Ni": {"Vzz_1e21_V_per_m2": -1.55, "asymmetry": 0.29, "isotope": "61Ni", "quadrupole_coupling_size_MHz": 6.07, "highest_NQR_line_MHz": 3.08}, "Al": {"Vzz_1e21_V_per_m2": 0.21, "asymmetry": 0.0, "Vzz_axis": "along c", "isotope": "27Al", "quadrupole_coupling_size_MHz": 0.746, "highest_NQR_line_MHz": 0.224}}}, "ground_state": {"method": "r²SCAN", "program": "our DFT code", "energy_above_hull_meV_per_atom": 49, "magnetic_order": "ferromagnetic"}, "notes_on_the_results": {"notes": ["By Löwdin's projections, Al's p orbital along the axis of Vzz holds 0.88 electrons, and the two across it 0.92 each on average. These counts move charge from anions to cations, so they compare only between sites with like neighbours, and to about 0.03 electron. In our tests an imbalance of under 0.2 electron followed the gradient poorly.", "At Ni, a coarser mesh of k-points may change the gradient by up to a quarter, or by 0.04 × 10²¹ V/m² where it is small.", "The remaining notes are on the crystal's structure and ground state.", "DFT often gives a metal weak moments that the real one lacks, so this one's may not be real."]}, "run_times": {"this_property": ["Our DFT code, r²SCAN single point with electric field gradients, 2 runs (5 atoms, spin-polarised): 36 s (4,000 k-points) and 60 s (8,788 k-points) on 16 vCPUs (AMD EPYC).", "Our DFT code, r²SCAN single point (5 atoms, 2,048 k-points, spin-polarised): 80 s on 4 vCPUs (AMD EPYC).", "Together these used 31 vCPU-minutes."]}}